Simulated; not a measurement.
{"step": "Ti(N(CH3)2)4* → Ti(N(CH3)2)3* + N(CH3)2*", "covered_by": "I*, 10 in the cell, or 5.5 a nm²", "face": "C54-TiSi₂(111)", "about": "Part of a network of reactions for the thermal atomic layer deposition of TiSi2 on itself. The slab was cut from the crystal at rev-vdW-DF2's lattice (a = 4.805, b = 8.267, c = 8.541 Å), and is 6.9 Å thick, with its lowest 42% of atoms held and Si outermost. In rev-vdW-DF2 it had the lowest surface energy of 26 endings of 9 low-index faces that aren't polar, each in its smallest cell, at chemical potentials midway between those of the film's equilibria with its two neighbouring solids. In rev-vdW-DF2's tests of this slab with Cl, CO and an adatom, a finer k-mesh than the energies' moved an energy of adsorption by up to 0.01 eV (1.1%), a wider cell (where the site was the same) by 0.006 eV (0.5%), and more held layers by 0.04 eV (3.5%), where the percentages are of those energies' mean size. The film is taken to be this form of the crystal, though it may grow in another, or be amorphous.", "method": "Plane-wave PAW DFT in our DFT code. rev-vdW-DF2 made the structures and vibrations, from starts that learned potentials proposed, and r²SCAN+rVV10, optB88-vdW and RPBE are single points on those structures. optB88-vdW is close kin to rev-vdW-DF2, so their agreement shows little. RPBE has no dispersion, so it binds large fragments too weakly, to the slab and to each other. A star marks what is adsorbed. Energies are electronic, with no zero-point energy unless they say so. PET-MAD ran with D3 dispersion. The slab is Ti32Si64, with its lowest 40 atoms held, in a cell of 1.82 nm² by 27.5 Å, with a dipole correction. Its k-mesh is 2×2 shifted for structures and 2×2 shifted for energies, which are extrapolated from a Gaussian smearing of 0.2 eV. Each energy had a search for lower electronic states. rev-vdW-DF2's also tested for a magnet, and the other methods have spin only where it found one. In a bond or a structure the slab's atoms are marked (s) and the layer's (l), and z is from the slab's highest atom under the layer alone. Atoms count as bonded within 1.22 times the sum of their covalent radii plus 0.1 Å, and hollows of different stacking aren't told apart. Wavenumbers are with the slab held still, so by the reduced mass the stretch of a bond to one of its atoms is too low, by up to about half where that atom is much the lighter. The layer is held still too, so the stretch of a heavy atom's bond to one of its light atoms can be several times too low. The layer's copies are spectators, and whatever the equation names is added to them. Every structure has that same count, which stay whole on the slab but are arranged anew, and its energy is taken against the layer alone, as its own search arranged it, which needn't be the lowest way. What is added can squeeze the spectators into the rest of a small cell, which can cost more than on a wide face at this coverage. Only a metal atom that is added, bare or in a complex, may bond to spectators, and not if one of its ligands is their like. Any other bond to one counts as another species, and so as another step. Whether such a layer would form, or last at a process's temperature, isn't tested here. Each reactant and product is at its lowest found, in a cell of its own with the whole layer. But Ti(N(CH3)2)4* was sought by landing the free molecule, so a lower form may lie behind a barrier. A path may pass through such a form, and the values still count from the given one.", "the_layer_alone_in_rev-vdW-DF2": {"copies_by_their_bonds": {"I to 1 Si and 1 Ti": 8, "I to 1 Si": 2}, "it_rebuilds_the_face": "It moves atoms of the slab by up to about 0.8 Å."}, "search": "The learned potential PET-MAD began 36 scans and 80 guesses with the bonds half made, tried tops in 112 further arrangements of the spectators, and refined the lowest. A further search put DFT's top on the clean face among the spectators. DFT tried only the lowest few paths, and a lower one may exist. Moves between sites, of the spectators too, are taken to be faster than the step.", "known_errors": ["Against 15 barriers of small molecules on Ru, Rh, Ir and NiAl, derived from measurements (three are those of functionals that match molecular beams, one of them RPBE), the mean absolute error was 0.41 eV (46% of the mean size) in rev-vdW-DF2, 0.50 (55%) in r²SCAN+rVV10, 0.35 (39%) in optB88-vdW and 0.16 (18%) in RPBE. On average rev-vdW-DF2 put the 7 from the gas 0.56 eV (77%) too low, the 5 splittings on the surface 0.29 eV (31%) too low and the 3 recombinations 0.28 eV (22%) too high. In rev-vdW-DF2, 29 differences between them of over 0.2 eV (0.87 on average) were 58% off, and 86% had the right sign. So rev-vdW-DF2 missed our pass mark (0.2 eV and 25%, with differences under 50% off and 85% right in sign). RPBE met it. Trends between faces are barely tested. No measured case had a halogen, a precursor or a large ligand, or was on Mo or a silicide.", "In all 26 whole reactions that were checked against tabulated enthalpies (of metal halides, carbonyls and RuO₄), all four methods put the way from the gaseous precursor to the film too far uphill, by a mean 1.6 to 1.9 eV a molecule (47% to 57% of the mean size). Their spread doesn't show this error, and how it's shared among the steps is unknown.", "That check is of clean faces. Among spectators only two values were checked, water's binding among O on Ru and CO's barrier to burning among O on Rh (with 0.44 of a layer, against the measured 0.5), and the mean absolute error was 0.18 eV (20% of the mean size) in rev-vdW-DF2, 0.33 (37%) in r²SCAN+rVV10, 0.18 (21%) in optB88-vdW and 0.27 (30%) in RPBE. These are too few for a pass.", "A lower arrangement may exist. A fragment that is no step's reactant has seldom had such a start.", "Of 161 random states and tops on covered faces, a search twice as long from another seed found one lower by over 0.1 eV for 29 (18%), by 1.12 eV at most, and only a higher one for 25. It found one for 1 of the 2 that had none.", "In 14 random cases with no spin in the narrower cells, VASP's r²SCAN+rVV10 gave the saddles' heights over their two ends within 0.008 eV of this program's on average (1.0% of their mean size), and 0.04 eV at worst."], "outcome": "The top is a saddle that was converged on DFT's forces, with a negative curvature along its mode. DFT relaxations from its two sides gave the structures before and after it. Those could stop at 0.05 eV/Å, so either may be a shelf and no true minimum.", "top_above_the_reactants_eV": {"covered": {"rev-vdW-DF2": 0.4, "r²SCAN+rVV10": 0.31, "optB88-vdW": 0.33, "RPBE": 0.93, "range": "0.62 eV, 126% of their mean size (0.09 eV without RPBE)"}, "clean": {"rev-vdW-DF2": 0.31, "r²SCAN+rVV10": 0.35, "optB88-vdW": 0.31, "RPBE": 0.26}}, "top_above_the_free_molecule_eV": {"covered": {"rev-vdW-DF2": -0.33, "r²SCAN+rVV10": -0.58, "optB88-vdW": -0.65, "RPBE": 1.81, "range": "2.46 eV, 292% of their mean size (0.32 eV without RPBE)", "signs": "differ, but only by RPBE's"}, "clean": {"rev-vdW-DF2": -1.55, "r²SCAN+rVV10": -1.68, "optB88-vdW": -1.68, "RPBE": 0.64}}, "rise_of_the_top_from_the_clean_face_eV": {"rev-vdW-DF2": 1.22, "r²SCAN+rVV10": 1.1, "optB88-vdW": 1.03, "RPBE": 1.18, "range": "0.19 eV, 17% of their mean size (0.19 eV without RPBE)", "signs": "agree"}, "rates": {"about": "By transition-state theory, at kT/h over the highest in free energy of the top and the two sides, with no tunnelling, diffusion or count of equivalent paths. Where two fragments meet, a constant is per site, and is to be multiplied by both coverages. The adsorbate's atoms vibrate harmonically on a rigid slab, with imaginary modes and those under 50 cm⁻¹ raised to that, which understates the entropy of what is loosely bound. They leave out the layer's own vibrations and the entropy of its arrangements. The products apart have no energy here, so no rise to them is counted.", "°C": [200, 300, 400], "forward": {"rev-vdW-DF2_zero_point_change_to_the_top_eV": 0.11, "rev-vdW-DF2_prefactor_over_the_top_at_300_°C_per_s": "1.7e+10", "log10_rate_constant_per_s": {"rev-vdW-DF2": [4.9, 5.8, 6.4], "r²SCAN+rVV10": [5.9, 6.6, 7.1], "optB88-vdW": [5.6, 6.4, 6.9], "RPBE": [-0.8, 1.1, 2.4], "range": [6.7, 5.5, 4.7], "range_without_RPBE": [1.0, 0.8, 0.7]}}, "from_the_gas": {"about": "Of an ideal gas that is trapped at every collision, and then either leaves or takes this step, on 15 sites a nm². It assumes a free way to where the path begins, which may be a ready hole in the layer, so the real chance may be orders of magnitude lower.", "collisions_per_site_and_s_at_10_Pa": [5400.0, 4900.0, 4500.0], "log10_chance_per_collision_if_the_way_in_is_free": {"rev-vdW-DF2": [-6.5, -6.8, -7.1], "r²SCAN+rVV10": [-3.9, -4.7, -5.2], "optB88-vdW": [-3.2, -4.1, -4.7], "RPBE": [-29.4, -25.7, -23.1], "range": [26.2, 21.6, 18.4], "range_without_RPBE": [3.3, 2.7, 2.4]}}}, "in_rev-vdW-DF2": {"apart": {"Ti(N(CH3)2)4*": "no bond to the slab"}, "along_the_path": {"before": {"eV_against_the_top_on_the_structures_mesh": -0.09, "parting_Ti1–N6_Å": 2.46, "bonded": "N to 1 Si; Ti to a spectator's I"}, "top": {"eV_against_the_top_on_the_structures_mesh": 0.0, "parting_Ti1–N6_Å": 3.21, "bonded": "N to 1 Si; Ti to a spectator's I"}, "after": {"eV_against_the_top_on_the_structures_mesh": -0.63, "parting_Ti1–N6_Å": 5.6, "bonded": "N to 1 Si and 1 Ti; Ti to a spectator's I"}}, "at_the_top": {"bonds_to_the_slab_Å": {"N6–Si(s)": [1.82]}, "own_bonds_Å": {"C2–N6": 1.47, "N6–C7": 1.47, "Ti1–N15": 1.9, "C11–N15": 1.45, "N15–C16": 1.46, "Ti1–N24": 1.89, "C20–N24": 1.45, "N24–C25": 1.46, "Ti1–N33": 1.89, "C29–N33": 1.45, "N33–C34": 1.46}, "bader_charge_e": -0.06, "bader_charges_e": {"Ti1": 1.87, "C2": 0.29, "N6": -1.37, "C7": 0.29, "C11": 0.34, "N15": -1.1, "C16": 0.31, "C20": 0.35, "N24": -1.08, "C25": 0.31, "C29": 0.35, "N33": -1.09, "C34": 0.32}, "work_function_eV": {"the_layer_alone": 5.04, "with_it": 4.17}, "wavenumbers_cm-1": "16i 35 50 59 63 67 84 96 104 127 133 138 146 172 178 183 191 193 199 207 211 244 253 258 268 290 299 314 322 330 335 356 360 367 377 510 554 577 582 896 932 934 944 1025 1029 1034 1037 1051 1053 1055 1063 1100 1103 1105 1105 1110 1129 1134 1145 1199 1230 1236 1237 1372 1382 1385 1387 1397 1402 1404 1406 1408 1412 1413 1415 1417 1427 1429 1431 1433 1436 1440 1441 1444 1452 1455 1460 2794 2867 2870 2871 2874 2878 2879 2881 2911 2915 2916 2919 2923 2923 2924 2958 2970 2986 3020 3031 3039 3041 3053 3056", "to_the_nearest_spectators_Å": ["Ti1–I(l) 2.92", "H3–I(l) 2.84", "H9–I(l) 3.18"], "structure_Å": "Ti1 0.00 0.00 4.00; C2 3.22 0.66 1.95; H3 2.95 1.71 1.80; H4 4.14 0.44 1.37; H5 3.49 0.49 3.00; N6 2.10 -0.22 1.58; C7 2.50 -1.60 1.85; H8 1.69 -2.31 1.64; H9 3.39 -1.89 1.25; H10 2.79 -1.70 2.91; C11 -0.67 2.68 5.26; H12 -0.24 3.02 6.23; H13 -1.62 2.17 5.47; H14 -0.87 3.58 4.65; N15 0.27 1.79 4.59; C16 1.55 2.45 4.40; H17 2.27 1.79 3.90; H18 1.98 2.75 5.37; H19 1.45 3.37 3.78; C20 -2.00 -1.40 5.85; H21 -1.10 -1.81 6.33; H22 -2.62 -0.92 6.63; H23 -2.59 -2.23 5.42; N24 -1.64 -0.43 4.83; C25 -2.80 0.22 4.24; H26 -3.38 0.76 5.01; H27 -3.46 -0.51 3.76; H28 -2.50 0.96 3.47; C29 2.35 -0.69 5.80; H30 2.44 0.40 5.88; H31 3.31 -1.10 5.42; H32 2.21 -1.10 6.82; N33 1.25 -1.07 4.93; C34 1.09 -2.52 4.86; H35 1.99 -3.00 4.46; H36 0.89 -2.94 5.86; H37 0.25 -2.79 4.20; Si(s) 1.66 -0.02 -0.18; I(l) -1.04 -1.50 1.72; I(l) 4.01 4.33 1.47; I(l) 6.34 -1.86 2.42"}}, "notes": ["Ti(N(CH3)2)4* is bound differently on the clean face (Ti to 2 Si and 1 Ti; N to 1 Si (×2)), so the two faces' values are of unlike states.", "The two faces' tops are bound in unlike ways, so their difference includes a change of path.", "In RPBE the reactant lies above the free molecule at this structure, so barriers and rates from that state mean little there."], "doubts": ["The barrier to getting through the layer from the gas has no estimate here, and may be what limits this step."], "run_times": ["a search for a fragment's layers with the learned potential PET-MAD (116 atoms): 2,469 s on 16 vCPUs (AMD EPYC).", "anneals by molecular dynamics, and relaxations with a learned potential, and not DFT (106 atoms): 65 s on one shared H100.", "relaxations with a learned potential, and not DFT (106 atoms): 1 s on one shared H100.", "rev-vdW-DF2 relaxation of a slab in our DFT code, 5 runs (106 atoms): 126 to 322 s each on 16 vCPUs (AMD EPYC, Intel Xeon).", "rev-vdW-DF2 single point on a slab in our DFT code, with a search for lower electronic states, 4 runs (106 to 143 atoms): 34 to 510 s each on 16 vCPUs (AMD EPYC, Intel Xeon).", "a search for a fragment's poses with the learned potential PET-MAD (133 atoms): 2,240 s on 16 vCPUs (AMD EPYC).", "a search for a step's saddles with the learned potential PET-MAD, 3 runs (133 to 143 atoms): 3,139 to 7,559 s each on 16 vCPUs (AMD EPYC).", "a search for a fragment's poses among spectators with the learned potential PET-MAD (143 atoms): 1,457 s on 16 vCPUs (AMD EPYC).", "rev-vdW-DF2 search for a saddle and its ends in our DFT code, with the learned potential PET-MAD choosing the steps, 3 runs (143 atoms): 807 to 4,330 s each on 16 vCPUs (AMD EPYC).", "r²SCAN+rVV10 single point on a slab in our DFT code, with a search for lower electronic states, 2 runs (106 to 143 atoms): 117 to 170 s each on 16 vCPUs (AMD EPYC).", "optB88-vdW single point on a slab in our DFT code, with a search for lower electronic states, 2 runs (106 to 143 atoms): 46 to 75 s each on 16 vCPUs (AMD EPYC, Intel Xeon).", "RPBE single point on a slab in our DFT code, with a search for lower electronic states, 2 runs (106 to 143 atoms): 28 to 57 s each on 16 vCPUs (AMD EPYC).", "rev-vdW-DF2 force constants of an adsorbate by finite differences in our DFT code, 7 runs (143 atoms): 714 to 1,315 s each on 16 vCPUs (AMD EPYC, Intel Xeon)."]}